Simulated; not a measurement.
{"formula": "Ba3Ag11", "space_group": "Immm", "property": "electric field gradients and quadrupole couplings", "method": {"name": "r²SCAN", "program": "dft", "known_error": "In our tests on 74 crystals, 83 quadrupole couplings of various elements lay typically 10% from the measured ones, and within 25% four times in five, though small ones can be far off."}, "notes": ["The gradients are for atoms at rest. Vzz is the tensor's principal value of largest size. A coupling is the size of eQVzz/h, for the isotope's tabulated quadrupole moment Q (Stone, IAEA, INDC(NDS)-0833, 2021). A site's number counts its element's sites in the structure's order."], "caution": "Some of these results are doubtful; see the notes after them.", "values": {"sites": {"Ba1": {"Vzz_1e21_V_per_m2": -2.61, "asymmetry": 0.94, "Vzz_axis": "along b", "isotope": "137Ba", "quadrupole_coupling_size_MHz": 14.9, "highest_NQR_line_MHz": 8.47}, "Ba2": {"Vzz_1e21_V_per_m2": 2.56, "asymmetry": 0.63, "Vzz_axis": "along c", "isotope": "137Ba", "quadrupole_coupling_size_MHz": 14.6, "highest_NQR_line_MHz": 7.75}, "Ag1": {"Vzz_1e21_V_per_m2": -8.43, "asymmetry": 0.26}, "Ag2": {"Vzz_1e21_V_per_m2": 5.62, "asymmetry": 0.28}, "Ag3": {"Vzz_1e21_V_per_m2": 9.52, "asymmetry": 0.12}, "Ag4": {"Vzz_1e21_V_per_m2": -1.69, "asymmetry": 0.56}}}, "structure": {"cell": {"a": 4.757, "b": 10.166, "c": 14.067}, "sites": [["Ba", "2a", 0, 0, 0], ["Ba", "4i", 0, 0, 0.3072], ["Ag", "2d", 0.5, 0, 0.5], ["Ag", "4h", 0, 0.2103, 0.5], ["Ag", "8l", 0, 0.2791, 0.1205], ["Ag", "8l", 0, 0.3543, 0.3262]], "relaxed_in": "r²SCAN", "starting_structure": "a calculated one from the Alexandria database"}, "ground_state": {"method": "r²SCAN", "program": "dft", "energy_above_hull_meV_per_atom": 21, "magnetic_order": "none"}, "notes_on_the_results": {"notes": ["At Ba1, a coarser mesh of k-points changes the gradient by 8%.", "At Ba2, a coarser mesh of k-points changes the gradient by 8%.", "At Ag1, Ag2, Ag3 and Ag4, a coarser mesh of k-points may change the gradient by up to a quarter, or by 0.04 × 10²¹ V/m² where it is small.", "Where the asymmetry is near 1, Vzz's sign and axis say little."]}, "run_times": {"this_property": ["r²SCAN single point with electric field gradients, 2 runs (14 atoms): 11 s (288 k-points) and 30 s (640 k-points) on 16 vCPUs (AMD EPYC)."]}}